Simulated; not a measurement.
{"formula": "CuAu6Al3", "space_group": "P2_1/m", "property": "Bader charges", "method": {"name": "r²SCAN, with Bader's analysis of the density", "program": "our DFT code", "known_error": "In our tests on over 100 crystals, our DFT code's and VASP's mean charges of an element differed by 0.01 e in the median, and by about 0.3 e at most, in perchlorates, where our DFT code's match a calculation with all the electrons."}, "notes": ["Sites are numbered by element in the order of the structure's list, and are given only where an element's atoms differ by 0.05 e or more.", "A Bader charge is not an oxidation state: in a salt it's usually smaller, and in an alloy it also counts how the atoms share the space.", "Our own script averages the atoms' charges, and gives any maximum of the density on a bond between two like atoms of a non-metal or metalloid to those atoms.", "Electrons between the atoms, as in an electride, count as an atom's unless the density has a maximum there.", "The values leave out spin–orbit coupling."], "structure": {"cell": {"a": 8.964, "b": 4.201, "c": 10.195, "beta": 115.81}, "sites": [["Cu", "2e", 0.1647, 0.25, 0.46], ["Au", "2e", 0.0103, 0.25, 0.666], ["Au", "2e", 0.1259, 0.25, 0.0224], ["Au", "2e", 0.4555, 0.25, 0.6903], ["Au", "2e", 0.6494, 0.25, 0.545], ["Au", "2e", 0.6575, 0.25, 0.9839], ["Au", "2e", 0.7802, 0.25, 0.3349], ["Al", "2e", 0.3236, 0.25, 0.8674], ["Al", "2e", 0.3444, 0.25, 0.2894], ["Al", "2e", 0.9696, 0.25, 0.1789]], "relaxed_in": "r²SCAN", "starting_structure": "a calculated one from the Alexandria database"}, "values": {"mean_charges_e": {"Cu": 0.17, "Au": -0.97, "Al": 1.89}, "charges_of_unlike_sites_e": {"Au1": -1.08, "Au2": -1.3, "Au3": -0.95, "Au4": -0.76, "Au5": -1.25, "Au6": -0.51, "Al1": 1.99, "Al2": 1.77, "Al3": 1.92}, "mean_basin_volumes_Å3": {"Cu": 12.1, "Au": 23.2, "Al": 7.2}}, "ground_state": {"method": "r²SCAN", "program": "our DFT code", "energy_above_hull_meV_per_atom": 64, "magnetic_order": "none"}, "run_times": {"this_property": ["Our DFT code, r²SCAN single point with Bader charges (20 atoms, 252 k-points): 49 s on 16 vCPUs (Intel Xeon)."]}}